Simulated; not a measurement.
{"material": "amorphous Sb₈Se₉₂", "nominal_atomic_percent": {"Sb": 8.0, "Se": 92.0}, "how_its_cells_were_made": "A learned potential (a NEP) cooled 6 melts of about 100 atoms (starting temperature 1200 K) at 0.7 K/ps, under 0.3 GPa, and another, PET-MAD, annealed them. VASP, in r²SCAN+rVV10 without spin, then relaxed each glass's atoms and volume at 0 K. The melts were cooled under a load, which was chosen to bring six trial glasses near their measured densities. So fast a quench leaves more disorder than a real glass has, and the composition may really crystallise or unmix.", "cell": "Number 3 of 6. One cell's values scatter about the glass's.", "atoms_in_the_cell": {"Sb": 8, "Se": 92}, "structure": {"method": "A learned potential's quench, last relaxed in r²SCAN+rVV10 by our DFT code.", "cubic_cell_side_angstrom": 14.557, "positions_angstrom": {"Sb": [[14.02, 11.33, 3.1], [5.24, 0.68, 2.64], [4.34, 9.77, 0.82], [9.16, 2.63, 14.4], [12.8, 1.38, 7.33], [10.33, 5.21, 11.24], [4.86, 3.03, 7.54], [10.59, 6.2, 7.65]], "Se": [[1.63, 7.99, 1.69], [11.5, 2.41, 13.01], [11.01, 13.51, 4.32], [13.31, 10.32, 5.44], [12.9, 3.62, 14.49], [11.94, 12.28, 0.23], [2.99, 3.89, 3.67], [14.02, 13.86, 4.03], [4.66, 12.36, 7.83], [9.87, 2.71, 10.42], [14.17, 6.93, 2.29], [1.19, 12.73, 9.4], [11.36, 2.85, 3.0], [10.55, 7.82, 4.23], [1.84, 0.99, 1.23], [6.1, 3.16, 2.77], [8.79, 6.34, 9.49], [12.44, 10.99, 11.05], [12.87, 14.31, 0.85], [5.32, 12.02, 1.79], [14.47, 13.34, 6.29], [9.51, 9.81, 9.34], [7.7, 10.57, 14.42], [2.93, 7.15, 10.3], [8.01, 14.3, 11.08], [2.77, 11.39, 14.08], [1.78, 4.47, 14.33], [7.48, 9.79, 10.61], [5.97, 3.48, 0.43], [6.82, 12.1, 7.11], [14.43, 7.02, 8.81], [10.45, 8.05, 13.33], [3.44, 10.93, 11.8], [14.44, 4.08, 5.55], [12.62, 5.46, 5.06], [5.05, 0.37, 12.92], [12.26, 7.84, 8.91], [6.16, 9.01, 8.75], [9.51, 0.64, 1.56], [0.69, 3.91, 3.3], [4.81, 4.43, 11.89], [7.0, 3.74, 11.58], [0.77, 6.38, 13.29], [2.09, 11.34, 3.39], [3.51, 6.2, 4.01], [4.16, 10.14, 8.82], [12.58, 8.66, 13.97], [8.22, 13.79, 0.15], [0.84, 0.83, 7.04], [6.11, 0.2, 5.04], [1.3, 10.85, 10.8], [4.24, 0.77, 6.35], [0.37, 2.83, 13.43], [2.93, 1.66, 9.89], [12.9, 12.69, 12.54], [7.23, 11.81, 3.2], [13.08, 3.77, 8.4], [0.7, 13.65, 0.56], [10.77, 12.81, 6.55], [0.69, 9.98, 6.74], [5.97, 9.27, 13.37], [6.48, 1.87, 9.26], [14.16, 3.44, 10.49], [9.88, 0.21, 7.47], [2.75, 0.69, 3.43], [10.68, 11.8, 9.62], [2.37, 7.88, 12.5], [9.01, 8.82, 2.73], [6.04, 13.19, 11.6], [2.23, 9.04, 3.75], [8.29, 7.2, 1.25], [9.49, 10.27, 13.0], [10.84, 3.86, 5.05], [8.39, 5.28, 12.96], [12.55, 8.56, 1.8], [2.93, 0.58, 12.03], [8.56, 2.72, 8.47], [12.44, 0.03, 9.53], [10.22, 4.34, 1.52], [6.19, 6.65, 2.32], [5.11, 6.4, 10.49], [0.77, 7.63, 6.72], [10.97, 11.52, 3.23], [9.52, 13.51, 12.74], [6.57, 5.92, 6.14], [9.43, 8.11, 6.32], [6.7, 3.56, 5.8], [5.16, 5.78, 0.45], [1.92, 3.77, 10.18], [4.27, 6.34, 6.23], [0.02, 14.47, 10.51], [6.84, 10.67, 5.22]]}}, "density": {"method": "The volume that VASP's r²SCAN+rVV10 gave after the learned potential's quench.", "known_error": "It was about 4% under the measured density in 32 chalcogenide glasses and films.", "g_per_cm3": 4.44}, "thermal_conductivity": {"method": "Calculated by the harmonic theory of Allen and Feldman, in r²SCAN+rVV10 without spin, by our plane-wave PAW DFT code. That relaxed the cell's atoms again at its volume, to 0.003 eV/Å, and found its force constants by perturbation theory, at 300 eV and Γ. They were interpolated to 4×4×4 wavevectors, with the long-ranged forces of the Born charges. A mode's diffusivity sums its couplings to the others by the heat flux, and we gave that sum's delta function a Gaussian's standard deviation of 0.33 meV, which is four spacings of the lower half of the modes. The modes have Bose–Einstein statistics, and the structure is frozen at every temperature. Anharmonicity, the long free paths of sound waves, any electrons' heat and a film's interfaces are left out.", "known_error": "It usually reads low, and it failed its check on changes. For about 35 chalcogenide glasses and films at room temperature, it gave a median of about 0.75 of the measured value, and 0.6 to 1.15 for eight in ten. Most bulk selenides read about 0.7, as did Ge₂Sb₂Te₅, the best-measured film, while one laboratory's films and two Te-rich glasses mostly read high. It followed the changes among bulk Ge–Ga–Se glasses, but among like tellurides it did worse than assuming none. Other temperatures are unchecked, and many such glasses soften or crystallise below 600 K.", "at_300_k_w_per_m_k": 0.138, "along_x_y_and_z_at_300_k_w_per_m_k": [0.143, 0.123, 0.148], "by_temperature_w_per_m_k": {"100 K": 0.129, "150 K": 0.134, "200 K": 0.136, "250 K": 0.137, "300 K": 0.138, "400 K": 0.139, "500 K": 0.139, "600 K": 0.139}}, "run_times": ["r²SCAN+rVV10 relaxation, perturbation theory with a field and Allen–Feldman sums in our DFT code (100 atoms): 1,509 s on 16 vCPUs (AMD EPYC)."]}